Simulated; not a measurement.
{"material": "amorphous Si₂Tb₂O₇ on InP", "family": "amorphous insulators on silicon, germanium and other cubic channels", "design": {"channel": "InP", "host": "Si", "guest": "Tb", "share": 0.5, "nitrogen": 0}, "what": "one periodic stack of amorphous Si₂Tb₂O₇ and InP(001), with two interfaces", "formula": "In48Tb26O103P40Si26", "method": "A stack is periodic, with two abrupt interfaces on InP(001), and has no native oxide, interlayer, hydrogen or fixed charge. Both of the channel's faces end in In. The insulator has just enough extra anions to take the electrons of the faces' cut bonds. The insulator was melted and quenched between the faces by the learned potential PET-MAD, with every mass set to 25 u, under restraints that keep the channel whole, its back bonds free of anions, the anions apart and the film unpolarised. Then r²SCAN relaxed it for up to about eight steps at one k-point, with the channel's inner planes held, and lined up the two sides by the potentials at their atoms. The insulator's edges are medians over 6 cells of the glass alone, which PET-MAD quenched and r²SCAN relaxed. They are from PBE0 with 1/ε∞ of exact exchange, in one snapshot of PET-MAD's zero-point and 300 K vibrations. The channel's edges are HSE06's at r²SCAN's lattice, with the valence edge raised as spin–orbit coupling raises r²SCAN's. The code is our DFT code, but for the channel's lattice and spin–orbit shift and the glass's ε∞, which are VASP's.", "check_against_measurements": {"summary": "This method failed its check, against internal photoemission from one group on 12 channels and photoemission from seven groups on silicon. Between channels, a change in the insulator's conduction edge over the channel's valence edge was 0.68 eV off (root mean square), where 0.5 was allowed and predicting no change gives 0.70. A change of insulator was 0.69 eV off for electrons, against 0.64, and 0.87 for holes, against 0.92. Without silica, both were about twice as far off as predicting no change. Against internal photoemission, the conduction edges of insulators other than silica lay 0.5 eV too low on silicon, on average, and 0.5 eV too high on germanium. Barriers for holes were 0.7 eV too high on average, and Al₂O₃'s and HfO₂'s on silicon 0.9 to 2.3 eV too high. Nine of the alloy channels weren't compared, SiGe among them. The channel's gap, which the barrier for electrons subtracts, is unchecked, as are the density, the permittivity and the bonds.", "properties": {}}, "known_limit": "Where our DFT code holds a lanthanide's 4f shell in the core, it uses pslibrary's PAW files with an added f projector. That projector was set by agreement with VASP, so a repeat in VASP isn't wholly independent.", "caveats": ["The potential feels no long-range field, and it sets where the ions near the interface end up, and so the interface's dipole. Melting eight pairs again in r²SCAN moved their mean barriers by up to 0.7 eV, and the standard errors leave that out.", "A stack has a gap if r²SCAN gives it over 0.3 eV at its one k-point. The others are averaged in, and the mean is unsound if they are the majority.", "The learned potential treated Tb as Y. DFT has Tb with its 4f shell in the core, so the edges leave out any 4f levels.", "By our own rule, a cell is partly crystallised if its cations' strongest Bragg peak is over half a perfect crystal's. Glassy ones have 0.15 to 0.4 of it, and some lie between.", "The hybrid's gaps of these glasses can miss those of real films by about 2 eV either way. Silica's is 9.9 eV against a measured 8.9 (Afanas'ev and Stesmans, 2000)."], "this_stack": {"electron_barrier_ev": 2.649, "hole_barrier_ev": 3.264, "r2scan_gap_at_one_k_point_ev": 1.837}, "mean_of_all_stacks": {"electron_barrier_ev": 3.261, "hole_barrier_ev": 2.652, "percent_with_a_gap": 100.0}, "partly_crystallised": false, "strongest_bragg_peak_of_the_cations": 0.166, "mean_atom_of_the_channel_faces": {"bonds_to_insulator_anions": 2.312, "bonds_to_insulator_cations": 0.062, "bonds_along_the_face": 0.0, "share_with_under_four_bonds": 0.062}, "largest_force_left_ev_angstrom": 0.08, "quench_ps": 13.8, "structure_from_learned_potential": {"lattice_angstrom": [[11.81, 0.0, 0.0], [0.0, 11.81, 0.0], [0.0, 0.0, 32.803]], "sites_fractional": [["In", 0.9757, 0.9779, 0.465], ["In", 0.2906, 0.2963, 0.4475], ["In", 0.0119, 0.5207, 0.4498], ["In", 0.2528, 0.755, 0.4541], ["In", 0.4702, 0.9759, 0.454], ["In", 0.8029, 0.2945, 0.4458], ["In", 0.5079, 0.515, 0.4452], ["In", 0.73, 0.7481, 0.4429], ["P", 0.1292, 0.3827, 0.4065], ["P", 0.3784, 0.1329, 0.4061], ["P", 0.1157, 0.8807, 0.4106], ["P", 0.3748, 0.6388, 0.4042], ["P", 0.6335, 0.3784, 0.406], ["P", 0.8879, 0.1239, 0.4092], ["P", 0.6154, 0.8891, 0.4036], ["P", 0.875, 0.6309, 0.4042], ["In", 0.0065, 0.2498, 0.3612], ["In", 0.2456, 0.0032, 0.3637], ["In", 0.0038, 0.757, 0.3612], ["In", 0.2531, 0.506, 0.3601], ["In", 0.505, 0.251, 0.3604], ["In", 0.7555, 0.0092, 0.3615], ["In", 0.5021, 0.7558, 0.3586], ["In", 0.7531, 0.5038, 0.3594], ["P", 0.125, 0.125, 0.315], ["P", 0.375, 0.375, 0.315], ["P", 0.125, 0.625, 0.315], ["P", 0.375, 0.875, 0.315], ["P", 0.625, 0.125, 0.315], ["P", 0.875, 0.375, 0.315], ["P", 0.625, 0.625, 0.315], ["P", 0.875, 0.875, 0.315], ["In", 0.0, 0.0, 0.27], ["In", 0.25, 0.25, 0.27], ["In", 0.0, 0.5, 0.27], ["In", 0.25, 0.75, 0.27], ["In", 0.5, 0.0, 0.27], ["In", 0.75, 0.25, 0.27], ["In", 0.5, 0.5, 0.27], ["In", 0.75, 0.75, 0.27], ["P", 0.125, 0.375, 0.225], ["P", 0.375, 0.125, 0.225], ["P", 0.125, 0.875, 0.225], ["P", 0.375, 0.625, 0.225], ["P", 0.625, 0.375, 0.225], ["P", 0.875, 0.125, 0.225], ["P", 0.625, 0.875, 0.225], ["P", 0.875, 0.625, 0.225], ["In", 0.0, 0.25, 0.18], ["In", 0.25, 0.0, 0.18], ["In", 0.0, 0.75, 0.18], ["In", 0.25, 0.5, 0.18], ["In", 0.5, 0.25, 0.18], ["In", 0.75, 0.0, 0.18], ["In", 0.5, 0.75, 0.18], ["In", 0.75, 0.5, 0.18], ["P", 0.125, 0.125, 0.135], ["P", 0.375, 0.375, 0.135], ["P", 0.125, 0.625, 0.135], ["P", 0.375, 0.875, 0.135], ["P", 0.625, 0.125, 0.135], ["P", 0.875, 0.375, 0.135], ["P", 0.625, 0.625, 0.135], ["P", 0.875, 0.875, 0.135], ["In", 0.9997, 0.004, 0.0918], ["In", 0.2542, 0.2491, 0.089], ["In", 0.9973, 0.5007, 0.0905], ["In", 0.2461, 0.7558, 0.0916], ["In", 0.4976, 0.0042, 0.0902], ["In", 0.7511, 0.2517, 0.0877], ["In", 0.5091, 0.4933, 0.0881], ["In", 0.7512, 0.7436, 0.0894], ["P", 0.1191, 0.3675, 0.044], ["P", 0.3925, 0.1408, 0.0429], ["P", 0.1229, 0.8845, 0.0474], ["P", 0.3869, 0.638, 0.0499], ["P", 0.6334, 0.3717, 0.0378], ["P", 0.8926, 0.1347, 0.0444], ["P", 0.6184, 0.8702, 0.047], ["P", 0.8777, 0.6221, 0.0442], ["In", 0.9996, 0.2576, 0.9882], ["In", 0.2594, 0.0089, 0.0068], ["In", 0.9949, 0.7654, 0.0026], ["In", 0.226, 0.5353, 0.0217], ["In", 0.5467, 0.2165, 0.9878], ["In", 0.7619, 0.9924, 0.0128], ["In", 0.4693, 0.7915, 0.9984], ["In", 0.7844, 0.4747, 0.994], ["O", 0.4695, 0.6684, 0.9554], ["O", 0.5198, 0.8679, 0.5052], ["O", 0.338, 0.6047, 0.7183], ["Si", 0.2586, 0.5465, 0.8622], ["O", 0.5816, 0.2409, 0.7391], ["O", 0.4843, 0.5497, 0.5556], ["Tb", 0.5716, 0.7054, 0.531], ["Tb", 0.6642, 0.527, 0.8358], ["Si", 0.0598, 0.4259, 0.7839], ["Si", 0.9753, 0.1958, 0.7898], ["Si", 0.9353, 0.0682, 0.5598], ["O", 0.5427, 0.9121, 0.6531], ["O", 0.8954, 0.2505, 0.828], ["O", 0.7894, 0.7082, 0.622], ["O", 0.2488, 0.1424, 0.6322], ["Tb", 0.7044, 0.8899, 0.6019], ["O", 0.8558, 0.9499, 0.5601], ["O", 0.7057, 0.3418, 0.7985], ["O", 0.4182, 0.7196, 0.6557], ["Si", 0.448, 0.8329, 0.6304], ["O", 0.9048, 0.4098, 0.4808], ["O", 0.7863, 0.8981, 0.8139], ["O", 0.502, 0.2564, 0.6336], ["O", 0.6875, 0.1127, 0.9772], ["Si", 0.8807, 0.0124, 0.6842], ["O", 0.5513, 0.4112, 0.8609], ["Si", 0.3477, 0.881, 0.8749], ["O", 0.7622, 0.0865, 0.6845], ["Tb", 0.8568, 0.7603, 0.6852], ["Tb", 0.0774, 0.4553, 0.6065], ["O", 0.3035, 0.7216, 0.522], ["O", 0.9074, 0.1985, 0.7477], ["Si", 0.8871, 0.6443, 0.5967], ["O", 0.0931, 0.8073, 0.6792], ["O", 0.1286, 0.7892, 0.7801], ["O", 0.1424, 0.811, 0.6015], ["Tb", 0.3135, 0.5097, 0.5373], ["O", 0.8471, 0.3407, 0.6597], ["O", 0.8328, 0.554, 0.6925], ["O", 0.9733, 0.1006, 0.5137], ["O", 0.626, 0.0668, 0.5979], ["O", 0.2063, 0.6338, 0.6571], ["Tb", 0.3006, 0.3241, 0.6507], ["O", 0.2591, 0.3651, 0.5848], ["O", 0.8409, 0.9887, 0.9107], ["Si", 0.758, 0.236, 0.825], ["O", 0.3391, 0.9151, 0.6227], ["Si", 0.1777, 0.7878, 0.8259], ["O", 0.9997, 0.6521, 0.6302], ["O", 0.8497, 0.8571, 0.9782], ["O", 0.2358, 0.8478, 0.9028], ["Si", 0.3455, 0.6078, 0.6687], ["O", 0.823, 0.7564, 0.8997], ["O", 0.0319, 0.3162, 0.5681], ["Si", 0.6829, 0.9914, 0.8097], ["O", 0.6, 0.9589, 0.7733], ["O", 0.3722, 0.0122, 0.8776], ["Tb", 0.5373, 0.4148, 0.599], ["O", 0.1117, 0.0403, 0.9007], ["O", 0.0244, 0.4643, 0.828], ["Tb", 0.6504, 0.8009, 0.8628], ["Tb", 0.6205, 0.9749, 0.7112], ["Si", 0.8667, 0.8327, 0.5293], ["O", 0.6976, 0.2387, 0.87], ["O", 0.7331, 0.7896, 0.5453], ["O", 0.4917, 0.1117, 0.4977], ["O", 0.1217, 0.3649, 0.6645], ["O", 0.479, 0.2768, 0.5461], ["O", 0.89, 0.5115, 0.5857], ["Tb", 0.1155, 0.7233, 0.537], ["O", 0.2792, 0.1836, 0.9151], ["O", 0.0059, 0.8631, 0.5146], ["O", 0.3485, 0.6103, 0.8934], ["Si", 0.8052, 0.87, 0.9307], ["O", 0.5466, 0.4629, 0.7646], ["O", 0.5895, 0.3086, 0.935], ["Si", 0.1057, 0.9058, 0.899], ["O", 0.165, 0.491, 0.7614], ["Tb", 0.3513, 0.4061, 0.7696], ["Tb", 0.1487, 0.6692, 0.9255], ["Tb", 0.4413, 0.0861, 0.6297], ["O", 0.8953, 0.93, 0.7243], ["O", 0.3865, 0.4974, 0.6451], ["Si", 0.5716, 0.3019, 0.8868], ["Si", 0.4459, 0.2055, 0.7327], ["Tb", 0.1746, 0.2048, 0.5662], ["O", 0.1413, 0.1201, 0.9759], ["O", 0.8269, 0.8568, 0.4805], ["O", 0.1706, 0.4951, 0.8955], ["Si", 0.1498, 0.1517, 0.9274], ["O", 0.4552, 0.8029, 0.8872], ["O", 0.3712, 0.4355, 0.4762], ["Tb", 0.1434, 0.9873, 0.6375], ["O", 0.6884, 0.7864, 0.7105], ["Si", 0.3999, 0.1252, 0.904], ["Tb", 0.6681, 0.0672, 0.9133], ["Tb", 0.6131, 0.6557, 0.7481], ["Tb", 0.7146, 0.2104, 0.6316], ["O", 0.0433, 0.8302, 0.9325], ["Si", 0.4006, 0.1792, 0.5263], ["O", 0.0775, 0.8618, 0.851], ["O", 0.9247, 0.7165, 0.5559], ["O", 0.0163, 0.0707, 0.8011], ["O", 0.9959, 0.0848, 0.6739], ["O", 0.3884, 0.2242, 0.7766], ["O", 0.3413, 0.8854, 0.977], ["Tb", 0.9564, 0.9093, 0.7886], ["O", 0.6079, 0.6936, 0.8087], ["O", 0.7653, 0.6021, 0.9529], ["O", 0.4782, 0.0951, 0.9426], ["O", 0.9032, 0.3822, 0.9606], ["O", 0.6662, 0.8786, 0.9293], ["O", 0.9554, 0.4434, 0.7488], ["O", 0.7579, 0.2397, 0.5016], ["O", 0.3105, 0.9192, 0.4756], ["Tb", 0.8625, 0.344, 0.5452], ["O", 0.0811, 0.2878, 0.7818], ["O", 0.4588, 0.0918, 0.7038], ["O", 0.8144, 0.5319, 0.876], ["O", 0.961, 0.6672, 0.7372], ["Si", 0.8789, 0.5566, 0.7414], ["O", 0.3581, 0.0861, 0.5608], ["O", 0.8521, 0.919, 0.648], ["Tb", 0.9879, 0.2708, 0.6961], ["O", 0.1593, 0.5719, 0.5679], ["O", 0.7231, 0.3942, 0.7209], ["O", 0.3007, 0.8486, 0.8293], ["O", 0.1249, 0.6308, 0.4778], ["O", 0.3146, 0.4752, 0.8278], ["O", 0.6595, 0.464, 0.6469], ["O", 0.585, 0.6343, 0.8862], ["Tb", 0.9929, 0.4223, 0.8922], ["Si", 0.6339, 0.3581, 0.7554], ["O", 0.7338, 0.1177, 0.8028], ["Si", 0.8409, 0.6198, 0.9132], ["O", 0.1854, 0.6621, 0.846], ["O", 0.977, 0.599, 0.9194], ["O", 0.3807, 0.3106, 0.7091], ["O", 0.0548, 0.0561, 0.5859], ["O", 0.0638, 0.2572, 0.9226], ["Si", 0.1149, 0.7293, 0.6391], ["Si", 0.7616, 0.4403, 0.6764], ["O", 0.477, 0.2058, 0.8752], ["O", 0.6913, 0.3201, 0.5783], ["O", 0.8477, 0.1599, 0.5803], ["O", 0.6184, 0.9834, 0.8533], ["Si", 0.4684, 0.6696, 0.9074], ["O", 0.2803, 0.222, 0.5068], ["O", 0.7727, 0.5772, 0.7707], ["Tb", 0.6385, 0.1711, 0.5394], ["Tb", 0.3697, 0.8946, 0.5386], ["Tb", 0.1539, 0.6614, 0.7318], ["O", 0.133, 0.6478, 0.9883], ["O", 0.5086, 0.8093, 0.5866], ["O", 0.6203, 0.6324, 0.4727]]}, "structure_after_r2scan": {"lattice_angstrom": [[11.81, 0.0, 0.0], [0.0, 11.81, 0.0], [0.0, 0.0, 32.803]], "sites_fractional": [["In", 0.9701, 0.9662, 0.4638], ["In", 0.286, 0.2847, 0.4461], ["In", 0.0047, 0.5113, 0.449], ["In", 0.2463, 0.7425, 0.4525], ["In", 0.4625, 0.9606, 0.4546], ["In", 0.796, 0.2851, 0.4441], ["In", 0.502, 0.5031, 0.4439], ["In", 0.7234, 0.7381, 0.4422], ["P", 0.1253, 0.3757, 0.4063], ["P", 0.3761, 0.1229, 0.4061], ["P", 0.1131, 0.8745, 0.4103], ["P", 0.3726, 0.6318, 0.4037], ["P", 0.6291, 0.3708, 0.4045], ["P", 0.8857, 0.1167, 0.4087], ["P", 0.6116, 0.8834, 0.4041], ["P", 0.8714, 0.6256, 0.4038], ["In", 0.0021, 0.2453, 0.3609], ["In", 0.2421, 0.9987, 0.363], ["In", 0.0003, 0.7531, 0.3608], ["In", 0.2486, 0.5008, 0.36], ["In", 0.4992, 0.2447, 0.36], ["In", 0.7517, 0.005, 0.3614], ["In", 0.4991, 0.752, 0.3584], ["In", 0.7488, 0.4993, 0.359], ["P", 0.125, 0.125, 0.315], ["P", 0.375, 0.375, 0.315], ["P", 0.125, 0.625, 0.315], ["P", 0.375, 0.875, 0.315], ["P", 0.625, 0.125, 0.315], ["P", 0.875, 0.375, 0.315], ["P", 0.625, 0.625, 0.315], ["P", 0.875, 0.875, 0.315], ["In", 0.0, 0.0, 0.27], ["In", 0.25, 0.25, 0.27], ["In", 0.0, 0.5, 0.27], ["In", 0.25, 0.75, 0.27], ["In", 0.5, 0.0, 0.27], ["In", 0.75, 0.25, 0.27], ["In", 0.5, 0.5, 0.27], ["In", 0.75, 0.75, 0.27], ["P", 0.125, 0.375, 0.225], ["P", 0.375, 0.125, 0.225], ["P", 0.125, 0.875, 0.225], ["P", 0.375, 0.625, 0.225], ["P", 0.625, 0.375, 0.225], ["P", 0.875, 0.125, 0.225], ["P", 0.625, 0.875, 0.225], ["P", 0.875, 0.625, 0.225], ["In", 0.0, 0.25, 0.18], ["In", 0.25, 0.0, 0.18], ["In", 0.0, 0.75, 0.18], ["In", 0.25, 0.5, 0.18], ["In", 0.5, 0.25, 0.18], ["In", 0.75, 0.0, 0.18], ["In", 0.5, 0.75, 0.18], ["In", 0.75, 0.5, 0.18], ["P", 0.125, 0.125, 0.135], ["P", 0.375, 0.375, 0.135], ["P", 0.125, 0.625, 0.135], ["P", 0.375, 0.875, 0.135], ["P", 0.625, 0.125, 0.135], ["P", 0.875, 0.375, 0.135], ["P", 0.625, 0.625, 0.135], ["P", 0.875, 0.875, 0.135], ["In", 0.0018, 0.0013, 0.0914], ["In", 0.2546, 0.2473, 0.0893], ["In", 0.9994, 0.4984, 0.0901], ["In", 0.2487, 0.7526, 0.0912], ["In", 0.4995, 0.0008, 0.0898], ["In", 0.7503, 0.2505, 0.0875], ["In", 0.5098, 0.4917, 0.0881], ["In", 0.753, 0.7408, 0.0895], ["P", 0.1198, 0.3625, 0.0433], ["P", 0.3884, 0.1345, 0.0426], ["P", 0.1217, 0.8777, 0.0466], ["P", 0.3906, 0.637, 0.049], ["P", 0.6288, 0.3655, 0.0369], ["P", 0.8911, 0.1305, 0.044], ["P", 0.6163, 0.8622, 0.0466], ["P", 0.8774, 0.6177, 0.0435], ["In", 0.9997, 0.2489, 0.9886], ["In", 0.2592, 0.9999, 0.0059], ["In", 0.9942, 0.7591, 0.0012], ["In", 0.2312, 0.5294, 0.022], ["In", 0.5382, 0.2045, 0.9881], ["In", 0.7607, 0.986, 0.0138], ["In", 0.473, 0.7848, 0.9943], ["In", 0.7851, 0.4663, 0.9954], ["O", 0.4507, 0.6547, 0.9538], ["O", 0.5151, 0.8549, 0.5066], ["O", 0.3239, 0.574, 0.7167], ["Si", 0.2475, 0.5275, 0.8598], ["O", 0.5671, 0.2214, 0.7402], ["O", 0.4765, 0.531, 0.5536], ["Tb", 0.5645, 0.687, 0.5302], ["Tb", 0.6556, 0.5092, 0.8347], ["Si", 0.0436, 0.4037, 0.7818], ["Si", 0.9615, 0.1721, 0.7873], ["Si", 0.923, 0.0545, 0.5584], ["O", 0.5331, 0.894, 0.6539], ["O", 0.881, 0.2246, 0.8251], ["O", 0.7812, 0.6938, 0.6206], ["O", 0.2386, 0.1245, 0.6312], ["Tb", 0.696, 0.8714, 0.6006], ["O", 0.8461, 0.9354, 0.5586], ["O", 0.6956, 0.3243, 0.7959], ["O", 0.4099, 0.7011, 0.6582], ["Si", 0.4412, 0.8121, 0.6311], ["O", 0.8947, 0.4012, 0.4793], ["O", 0.7708, 0.8812, 0.8131], ["O", 0.5115, 0.2336, 0.6339], ["O", 0.6751, 0.0971, 0.9777], ["Si", 0.8703, 0.9968, 0.6834], ["O", 0.539, 0.3939, 0.8601], ["Si", 0.3375, 0.8632, 0.8734], ["O", 0.7526, 0.0712, 0.6833], ["Tb", 0.8497, 0.7435, 0.6838], ["Tb", 0.0634, 0.439, 0.6044], ["O", 0.3013, 0.7019, 0.523], ["O", 0.8905, 0.1727, 0.7459], ["Si", 0.8778, 0.6304, 0.5947], ["O", 0.0747, 0.7849, 0.6794], ["O", 0.1158, 0.7715, 0.7794], ["O", 0.1303, 0.7972, 0.6019], ["Tb", 0.3045, 0.4979, 0.5354], ["O", 0.8331, 0.3282, 0.6564], ["O", 0.8199, 0.5368, 0.6914], ["O", 0.969, 0.0881, 0.5133], ["O", 0.6144, 0.0457, 0.5957], ["O", 0.1972, 0.6199, 0.6556], ["Tb", 0.2792, 0.3066, 0.649], ["O", 0.2406, 0.3478, 0.5838], ["O", 0.8232, 0.9737, 0.9101], ["Si", 0.7439, 0.2152, 0.8216], ["O", 0.3333, 0.8929, 0.6207], ["Si", 0.1651, 0.7694, 0.8251], ["O", 0.9896, 0.6338, 0.6287], ["O", 0.8417, 0.8481, 0.9784], ["O", 0.2273, 0.8301, 0.9022], ["Si", 0.3341, 0.5878, 0.6673], ["O", 0.8138, 0.7441, 0.9006], ["O", 0.017, 0.2996, 0.5664], ["Si", 0.6644, 0.9715, 0.8089], ["O", 0.5817, 0.9326, 0.773], ["O", 0.3624, 0.9941, 0.8761], ["Tb", 0.526, 0.3971, 0.5981], ["O", 0.1, 0.0218, 0.901], ["O", 0.0087, 0.4397, 0.8262], ["Tb", 0.6429, 0.7835, 0.8632], ["Tb", 0.6112, 0.961, 0.7111], ["Si", 0.8602, 0.8191, 0.5279], ["O", 0.6862, 0.2212, 0.8669], ["O", 0.7277, 0.7719, 0.5434], ["O", 0.4811, 0.0992, 0.4967], ["O", 0.1065, 0.3506, 0.6644], ["O", 0.4648, 0.2587, 0.5476], ["O", 0.8767, 0.4984, 0.583], ["Tb", 0.1108, 0.7122, 0.5359], ["O", 0.2671, 0.1681, 0.9111], ["O", 0.9988, 0.8512, 0.5136], ["O", 0.3374, 0.592, 0.8908], ["Si", 0.7912, 0.8566, 0.932], ["O", 0.5357, 0.4466, 0.7626], ["O", 0.5841, 0.2828, 0.9326], ["Si", 0.0969, 0.8873, 0.8991], ["O", 0.147, 0.4712, 0.7594], ["Tb", 0.3374, 0.3972, 0.7643], ["Tb", 0.1442, 0.6504, 0.9251], ["Tb", 0.4328, 0.0685, 0.6287], ["O", 0.8837, 0.914, 0.7234], ["O", 0.372, 0.4802, 0.6415], ["Si", 0.5618, 0.2828, 0.8846], ["Si", 0.4322, 0.1912, 0.7298], ["Tb", 0.1591, 0.1871, 0.5626], ["O", 0.1384, 0.1097, 0.9748], ["O", 0.8202, 0.8469, 0.4794], ["O", 0.1607, 0.4757, 0.8934], ["Si", 0.14, 0.1359, 0.926], ["O", 0.4448, 0.7844, 0.8852], ["O", 0.3651, 0.4236, 0.4748], ["Tb", 0.1286, 0.9734, 0.6369], ["O", 0.6817, 0.772, 0.7101], ["Si", 0.3882, 0.1081, 0.9022], ["Tb", 0.652, 0.055, 0.9135], ["Tb", 0.6005, 0.6434, 0.7473], ["Tb", 0.7005, 0.1927, 0.6299], ["O", 0.0369, 0.8128, 0.9334], ["Si", 0.3887, 0.1627, 0.5258], ["O", 0.0671, 0.842, 0.8514], ["O", 0.9189, 0.7037, 0.5548], ["O", 0.006, 0.0489, 0.7991], ["O", 0.9855, 0.0692, 0.6734], ["O", 0.3644, 0.2125, 0.7716], ["O", 0.3399, 0.8763, 0.9755], ["Tb", 0.9422, 0.888, 0.7874], ["O", 0.5999, 0.6765, 0.8088], ["O", 0.7589, 0.5887, 0.9527], ["O", 0.4624, 0.081, 0.9421], ["O", 0.9007, 0.372, 0.9612], ["O", 0.6515, 0.8616, 0.9313], ["O", 0.9377, 0.4213, 0.7471], ["O", 0.7462, 0.2276, 0.499], ["O", 0.3043, 0.9014, 0.4769], ["Tb", 0.8484, 0.3328, 0.5432], ["O", 0.0645, 0.2661, 0.7778], ["O", 0.4463, 0.0759, 0.7019], ["O", 0.8053, 0.5221, 0.8752], ["O", 0.9484, 0.646, 0.7373], ["Si", 0.8644, 0.5369, 0.7401], ["O", 0.3446, 0.069, 0.5596], ["O", 0.8447, 0.9041, 0.6468], ["Tb", 0.9687, 0.2558, 0.6951], ["O", 0.1461, 0.5566, 0.566], ["O", 0.7076, 0.3724, 0.7172], ["O", 0.2886, 0.8297, 0.8282], ["O", 0.1211, 0.62, 0.4766], ["O", 0.303, 0.4583, 0.8248], ["O", 0.6466, 0.4585, 0.6448], ["O", 0.5741, 0.6158, 0.8859], ["Tb", 0.9832, 0.4064, 0.8921], ["Si", 0.6213, 0.3409, 0.7533], ["O", 0.7115, 0.0984, 0.7997], ["Si", 0.8338, 0.6072, 0.9131], ["O", 0.1731, 0.6426, 0.844], ["O", 0.9699, 0.585, 0.9187], ["O", 0.3786, 0.2985, 0.7042], ["O", 0.0399, 0.0424, 0.5858], ["O", 0.0526, 0.2403, 0.9211], ["Si", 0.1028, 0.7125, 0.6384], ["Si", 0.7471, 0.4262, 0.6738], ["O", 0.4683, 0.1854, 0.8731], ["O", 0.6794, 0.3059, 0.576], ["O", 0.8326, 0.1447, 0.5773], ["O", 0.6038, 0.9651, 0.8531], ["Si", 0.456, 0.6516, 0.9057], ["O", 0.2703, 0.2079, 0.5053], ["O", 0.7575, 0.5564, 0.769], ["Tb", 0.629, 0.1542, 0.5375], ["Tb", 0.3641, 0.8764, 0.5404], ["Tb", 0.1393, 0.6435, 0.7307], ["O", 0.1303, 0.6348, 0.9882], ["O", 0.5047, 0.7851, 0.5881], ["O", 0.6151, 0.6199, 0.4711]]}, "definitions": "The barrier for holes is the channel's valence edge less the insulator's, and that for electrons is the insulator's conduction edge less the channel's. By our own rule, the glass's valence edge passes over one filled level for every 20 anions, which in oxides usually puts it 0.2 to 0.7 eV under the highest, and with nitrogen can put it further. Its conduction edge passes over up to as many empty levels that are spread over fewer than ten atoms.", "run_times": ["r²SCAN and HSE06 on the channel's crystal in our DFT code (8 atoms): 28 s on 16 vCPUs (AMD EPYC).", "melt, quench and vibrations of the glass with PET-MAD, 6 runs (110 atoms): 1,655 to 3,302 s each on 4 vCPUs (AMD EPYC).", "r²SCAN relaxation of the glass in our DFT code, 6 runs (110 atoms): 213 to 869 s each on 16 vCPUs (AMD EPYC, Intel Xeon).", "levels of the glass in our DFT code, once with HSE06 and twice with dielectric-dependent PBE0, 6 runs (110 atoms): 219 to 631 s each on 16 vCPUs (AMD EPYC, Intel Xeon).", "melt and quench of the insulator on the channel with PET-MAD, 10 runs (243 atoms): 1,167 to 7,077 s each on 16 vCPUs (AMD EPYC).", "r²SCAN relaxation of the stack in our DFT code, 10 runs (243 atoms): 232 to 1,166 s each on 16 vCPUs (Intel Xeon)."]}